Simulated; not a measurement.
{"fragment": "CH3I", "formula": "CH3I", "face": "Ir(111)", "about": "Part of a network of reactions for the thermal atomic layer deposition of Ir on itself. The slab was cut from the crystal at rev-vdW-DF2's lattice (a = 3.859 Å), and is 11.1 Å thick, with its lowest 67% of atoms held. In rev-vdW-DF2's tests of this slab with Cl, CO and an adatom, a finer k-mesh than the energies' moved an energy of adsorption by up to 0.02 eV (1.0%), a wider cell (where the site was the same) by 0.05 eV (2.3%), and more held layers by 0.06 eV (2.9%), where the percentages are of those energies' mean size.", "method": "Plane-wave PAW DFT. rev-vdW-DF2 made the structures and vibrations, from starts that learned potentials proposed, and r²SCAN+rVV10, optB88-vdW and RPBE are single points on those structures. optB88-vdW is close kin to rev-vdW-DF2, so their agreement shows little, and RPBE has no dispersion, so it binds large fragments too weakly. A star marks what is adsorbed. Each fragment is alone in its cell on a clean face, where a film that grows is crowded and rough. Energies are electronic, with no zero-point energy unless they say so. The slab is Ir96, with its lowest 64 atoms held, in a cell of 1.03 nm² by 30 Å, with a dipole correction. Its k-mesh is 2×2 shifted for structures and 3×3 shifted for energies, which are extrapolated from a Gaussian smearing of 0.2 eV. Each energy had a search for lower electronic states. rev-vdW-DF2's also tested for a magnet, and the other methods have spin only where it found one. Free molecules and solids were relaxed in rev-vdW-DF2 too, in cells and meshes of their own, and each method has one cutoff for them and the slab. Atoms count as bonded within 1.22 times the sum of their covalent radii plus 0.1 Å, and hollows of different stacking aren't told apart. Wavenumbers are with the slab held still, so by the reduced mass the stretch of a bond to one of its atoms is too low, by up to about half where that atom is much the lighter.", "search": "The learned potential PET-MAD relaxed 40 starts, which were made by docking it at random sites. It then tried 16 changes to the lowest. Another learned potential relaxed 96 more starts. DFT relaxed 5 of the proposed structures.", "known_errors": ["Against 9 binding energies of H, O and small molecules on Ru, Rh and Ir, derived from measurements, the mean absolute error was 0.33 eV (29% of the mean size) in rev-vdW-DF2, 0.49 (43%) in r²SCAN+rVV10, 0.33 (29%) in optB88-vdW and 0.29 (25%) in RPBE. In rev-vdW-DF2, all of them were too strong. RPBE's error is mostly that of NH₃ and two alkanes, which it binds too weakly or not at all. In rev-vdW-DF2, 7 differences between them of over 0.2 eV (0.61 on average) were 25% off, and 100% had the right sign. So rev-vdW-DF2 missed our pass mark (0.2 eV and 25%, with differences under 50% off and 85% right in sign). Trends between faces are barely tested. No measured case had a halogen, a precursor or a large ligand, or was on Mo or a compound.", "A random 75 early fragments were searched again, about three times as hard and from another seed. In rev-vdW-DF2 that found a state over 0.1 eV lower (3% of a mean formation energy) in 6 of them, by at most 0.8 eV. The larger ones among them had had about 50 to 65 starts on PET-MAD, where later ones have 112."], "adsorption_energy_eV": {"reaction": "CH3I(g) → CH3I*", "rev-vdW-DF2": -1.06, "r²SCAN+rVV10": -1.26, "optB88-vdW": -1.06, "RPBE": -0.27, "range": "0.99 eV, 108% of their mean size (0.20 eV without RPBE)", "signs": "agree"}, "formation_energy_eV": {"reaction": "CH4(g) + HI(g) → CH3I* + H2(g)", "rev-vdW-DF2": -0.4, "r²SCAN+rVV10": -0.53, "optB88-vdW": -0.43, "RPBE": 0.47, "range": "1.00 eV, 219% of their mean size (0.13 eV without RPBE)", "signs": "differ, but only by RPBE's"}, "desorption": {"about": "Whole, by detailed balance with an ideal gas, assuming that every collision sticks with no barrier, on 15 sites a nm². It may react sooner. The adsorbate's atoms vibrate harmonically on a rigid slab, with imaginary modes and those under 50 cm⁻¹ raised to that, which understates the entropy of what is loosely bound.", "°C": [200, 300, 400], "rev-vdW-DF2_zero_point_change_on_adsorbing_eV": 0.02, "free_energy_of_adsorption_at_10_Pa_eV": {"rev-vdW-DF2": [0.09, 0.31, 0.53], "r²SCAN+rVV10": [-0.11, 0.11, 0.34], "optB88-vdW": [0.08, 0.31, 0.53], "RPBE": [0.88, 1.1, 1.32]}, "log10_rate_constant_per_s": {"rev-vdW-DF2": [4.8, 6.5, 7.8], "r²SCAN+rVV10": [2.6, 4.8, 6.3], "optB88-vdW": [4.7, 6.5, 7.7], "RPBE": [13.2, 13.5, 13.7], "range": [10.6, 8.7, 7.4], "range_without_RPBE": [2.2, 1.7, 1.5]}}, "in_rev-vdW-DF2": {"bonded": "I to 1 Ir", "bonds_to_the_slab_Å": {"I5–Ir(s)": [2.65]}, "own_bonds_Å": {"C1–H2": 1.09, "C1–H3": 1.09, "C1–H4": 1.09, "C1–I5": 2.18}, "bader_charge_e": 0.29, "bader_charges_e": {"C1": -0.18, "H2": 0.05, "H3": 0.07, "H4": 0.07, "I5": 0.27}, "work_function_eV": {"clean": 5.75, "with_it": 4.66}, "d_band_centre_of_the_bonded_atoms_when_clean_eV": -2.13, "largest_move_of_a_slab_atom_Å": 0.08, "wavenumbers_cm-1": "26 27 41 111 119 136 468 846 851 1205 1386 1395 2966 3087 3097", "poses_and_their_eV_above_it_on_the_structures_mesh": [["I to 1 Ir", 0.0], ["I to 3 Ir", 0.01], ["I to 3 Ir", 0.02]], "structure_Å": "C1 0.00 0.00 3.49; H2 -0.06 -0.09 4.58; H3 0.77 -0.65 3.06; H4 0.10 1.04 3.15; I5 -1.90 -0.72 2.71; Ir(s) -1.64 -0.58 0.08"}, "run_times": ["a search for a fragment's poses with the learned potential PET-MAD (101 atoms): 180 s on 16 vCPUs (AMD EPYC).", "relaxations with a learned potential, and not DFT (101 atoms): 8 s on one shared H100.", "rev-vdW-DF2 relaxation of a slab, 6 runs (96 to 101 atoms): 58 to 349 s each on 16 vCPUs (AMD EPYC).", "rev-vdW-DF2 single point on a slab, with a search for lower electronic states, 4 runs (96 to 101 atoms): 37 to 584 s each on 16 vCPUs (AMD EPYC).", "r²SCAN+rVV10 single point on a slab, with a search for lower electronic states, 2 runs (96 to 101 atoms): 276 to 388 s each on 16 vCPUs (AMD EPYC).", "optB88-vdW single point on a slab, with a search for lower electronic states, 2 runs (96 to 101 atoms): 70 to 139 s each on 16 vCPUs (AMD EPYC).", "RPBE single point on a slab, with a search for lower electronic states, 2 runs (96 to 101 atoms): 52 to 95 s each on 16 vCPUs (AMD EPYC).", "rev-vdW-DF2 force constants of an adsorbate by finite differences in the DFT code (101 atoms): 1,021 s on 16 vCPUs (AMD EPYC)."]}